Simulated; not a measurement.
{"formula": "NiCuP", "space_group": "F-43m", "property": "orbital make-up of the electronic states", "method": {"name": "r²SCAN, with Löwdin's projections of the states", "program": "our DFT code", "known_error": "In our tests on 61 crystals, our DFT code and VASP agreed within 0.05 eV on a centre and 1 point on a share nine times in ten, but another choice of orbitals often changes a share by 10 to 60% of itself, and typically moves a centre by 0.1 eV, or by 0.3 for an early metal's d and 0.7 for a metal's p."}, "notes": ["Our DFT code projects the states on free atoms' orbitals, made orthogonal by Löwdin's method, and our own script averages over energy, so counts and shares are approximate.", "A shell's centre is the mean energy of the middle 80% of its filled states, over all its element's atoms, and its marks are the means around their 10% and 90% points. Its count includes its share of the bonds, so a formally empty shell has one too.", "Energies are from the Fermi level, and states are counted down to −12 eV, or −17 for P 3p. A shell may have gaps between its marks, so its centre is a mean and needn't be a level. Weight in a distant band can pull a mark far out, and the centre too.", "Densities of states are of both spins, and are converged to about 5%, except beside narrow peaks and in dips. Those at the Fermi level are averaged over about 0.1 eV, so beside a steep edge they take in its tail.", "The rest of the states lies in shells that aren't named, such as most elements' outer s, or in no orbital, as between the atoms. Most metals' empty p shells aren't projected on, so their neighbours' counts and shares take in part of that weight."], "values": {"filled_shells": {"Ni 3d": {"electrons_per_atom": 8.9, "centre_eV": -2.18, "lower_mark_eV": -4.3, "upper_mark_eV": -0.7}, "Cu 3d": {"electrons_per_atom": 9.6, "centre_eV": -3.81, "lower_mark_eV": -5.5, "upper_mark_eV": -2.3}, "P 3p": {"electrons_per_atom": 4.1, "centre_eV": -5.19, "lower_mark_eV": -7.2, "upper_mark_eV": -1.2}}, "states_at_the_fermi_level_per_eV_per_atom": 0.55, "mean_states_per_eV_per_atom_in_ranges_from_the_fermi_level": {"−1.5 to 0 eV": 0.7, "−0.3 to 0 eV": 0.6, "0 to 0.3 eV": 0.51, "0 to 1.5 eV": 0.39}, "shares_at_the_fermi_level_percent": {"Ni 3d": 47, "P 3p": 30, "Cu 3d": 11, "the rest": 12}, "states_at_the_fermi_level_per_eV_per_atom_of_its_element": {"Ni 3d": 0.78, "Cu 3d": 0.18, "P 3p": 0.49}}, "structure": {"cell": {"a": 5.316}, "sites": [["Ni", "4a", 0, 0, 0], ["Cu", "4b", 0.5, 0.5, 0.5], ["P", "4c", 0.25, 0.25, 0.25]], "relaxed_in": "r²SCAN", "starting_structure": "a calculated one from the Alexandria database"}, "ground_state": {"method": "r²SCAN", "program": "our DFT code", "energy_above_hull_meV_per_atom": 52, "magnetic_order": "none"}, "notes_on_the_results": {"notes": ["Within 1.5 eV of the Fermi level the density of states, per eV and atom and averaged over about 0.1 eV, is highest (1.41) at the lower end of that range. Within 1.5 eV of the Fermi level it is lowest (0.18) at the upper end of that range."]}, "run_times": {"this_property": ["Our DFT code, r²SCAN single point with density of states (3 atoms, 12×12×12 k-mesh, 21×21×21 k-mesh for the density of states): 23 s on 4 vCPUs (Intel Xeon)."]}}